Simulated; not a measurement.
{"material": "ErSb on AlN(000-1)", "family": "contacts to nitride semiconductors", "design": {"semiconductor": "AlN", "face": "(000-1)", "contact": "ErSb"}, "name": "ErSb on AlN(000-1)", "semiconductor": "AlN", "semiconductor_face": "(000-1)", "contact": "ErSb", "contact_structure": "rock salt", "contact_space_group": "Fm-3m", "spin": "none, so any magnetic order is left out", "terminating_element": null, "segregated_element": null, "method": "Periodic cells of alternating semiconductor and contact, each with two interfaces and its own orientation of the contact, which takes the strain. The learned potential PET-MAD chose each cell's endings and arrangement. Our DFT code then relaxed all but the semiconductor's middle in r²SCAN (PAW, 480 eV). A barrier joins r²SCAN's Fermi level to the bulk's HSE06 band edges through the electrostatic potential in that middle, with spin–orbit coupling in the valence edge. It is the named face's, and the interface energy is the mean of that face's and the opposite one's. The interface energy is against the bulk semiconductor and the strained contact, whose strain energy is the learned potential's, at the chemical potentials given, which are in the middle of any range that is left free, and against the pure element for any added atoms. That with no reservoir has each cell at the potentials that favour it least, of those that the two crystals allow. A relaxation has settled once its forces are under 0.12 eV/Å and the next step promises under 0.03 eV, or once they are under 0.35 eV/Å and two steps have gained under 0.03 eV.", "check_against_measurements": {"summary": "This method failed its comparison with measurements on such contacts. Against published electron barriers of 13 contacts on GaN and AlN, it was 1.16 eV off (root mean square), though studies of n-type and p-type layers differ by more than that among themselves. Within one study, the difference between two contacts was 1.00 eV off, which is worse than the 0.42 eV of predicting none. AlGaN₂, BN, most compounds and interface energies are unchecked. That comparison came before the search was made to favour stoichiometric faces, and a rerun of most of its cases was still worse than predicting none. The calculated gaps of GaN and AlN are 3.15 and 5.61 eV, against a measured 3.43 (Liu et al., MRS Proceedings) and 6.02 (Physical Review B 82, 075208, 2010). So these values are this method's, and aren't known to be a real contact's.", "properties": {}}, "known_limit": "Where our DFT code holds a lanthanide's 4f shell in the core, it uses pslibrary's PAW files with an added f projector. That projector was set by agreement with VASP, so a repeat in VASP isn't wholly independent.", "notes": ["with one cell, the barrier is that of the arrangement found, and another search could give a different one", "on this polar face the barrier is rough, as the potential's slope in the semiconductor's middle is followed in a straight line to the face", "the 4f electrons of Er are held in the core, as for a trivalent atom", "every interface is clean and at 0 K; the search lets the outer 3 to 4 Å of each crystal mix, which for a reactive metal can take up most or all of the contact, as that may be only 11 Å thick", "the search is short and can miss the lowest arrangement, and the barriers have no image lowering or band bending", "the k-mesh is shifted to leave out the zone's centre, so states at a band's very edge aren't sampled; a negative barrier means that the Fermi level lies in the band, and its size is rough", "VASP supplied the band edges' small steps from the k-mesh to the true extrema, and the spin–orbit shift", "the learned potential was given Y in place of Er", "in choosing the cells, any more or less N than a stoichiometric face has was priced at whichever end of the semiconductor's range of chemical potentials favours it least", "the search could add or remove outer atoms, so the element that meets the contact needn't be the one that usually ends this face"], "electron_barrier_eV": 2.01, "hole_barrier_eV": 3.6, "hse06_band_gap_eV": 5.61, "interface_energy_J_per_m2": 1.56, "interface_energy_with_no_reservoir_J_per_m2": 1.56, "values_are": "means over the cells", "cells_without_a_result": 0, "barrier_standard_error_eV": 0.27, "barrier_standard_error_is": "from the 0.27 eV by which such a contact's cells usually scatter", "chemical_potentials_against_the_elements_eV": {"Al": -1.63, "N": -1.63, "Er": -1.34, "Sb": -1.34}, "cells": [{"contact_face": "(111)", "contact_strains_percent": [-5.3, -5.3], "area_angstrom2": 58.5, "formula": "Al63Er16N63Sb16", "electron_barrier_eV": 2.01, "hole_barrier_eV": 3.6, "interface_energy_J_per_m2": 1.56, "rough_electron_barrier_at_the_opposite_face_eV": 2.44, "k_mesh": [4, 4, 1], "largest_force_eV_per_angstrom": 0.044, "relaxation_settled": true, "thickest_mixed_layer_angstrom": 0.0, "contact_atoms": 32, "contact_atoms_over_3.6_angstrom_from_the_semiconductors": 24, "structure_from_the_learned_potential": {"lattice_angstrom": [[6.212, 5.38, 0.0], [-7.765, 2.69, 0.0], [-0.701, 3.983, 38.239]], "species": ["Er", "Er", "Er", "Er", "Sb", "Sb", "Sb", "Sb", "Al", "Al", "Al", "Al", "Al", "Al", "Al", "N", "N", "N", "N", "N", "N", "N", "Al", "Al", "Al", "Al", "Al", "Al", "Al", "N", "N", "N", "N", "N", "N", "N", "Al", "Al", "Al", "Al", "Al", "Al", "Al", "N", "N", "N", "N", "N", "N", "N", "Al", "Al", "Al", "Al", "Al", "Al", "Al", "N", "N", "N", "N", "N", "N", "N", "Al", "Al", "Al", "Al", "Al", "Al", "Al", "N", "N", "N", "N", "N", "N", "N", "Al", "Al", "Al", "Al", "Al", "Al", "Al", "N", "N", "N", "N", "N", "N", "N", "Al", "Al", "Al", "Al", "Al", "Al", "Al", "N", "N", "N", "N", "N", "N", "N", "Al", "Al", "Al", "Al", "Al", "Al", "Al", "N", "N", "N", "N", "N", "N", "N", "Al", "Al", "Al", "Al", "Al", "Al", "Al", "N", "N", "N", "N", "N", "N", "N", "Er", "Er", "Er", "Er", "Sb", "Sb", "Sb", "Sb", "Er", "Er", "Er", "Er", "Sb", "Sb", "Sb", "Sb", "Er", "Er", "Er", "Er", "Sb", "Sb", "Sb", "Sb"], "cartesian_positions_angstrom": [[-1.56, 6.275, -14.656], [2.357, 4.955, -14.57], [-4.667, 3.535, -14.568], [-0.829, 2.26, -14.554], [1.546, 2.688, -12.834], [4.673, 5.3, -12.628], [0.693, 6.728, -12.629], [-2.306, 4.094, -12.628], [6.156, 5.379, -10.272], [-3.077, 5.332, -10.267], [0.029, 5.429, -10.266], [-4.693, 2.632, -10.248], [3.175, 5.378, -10.244], [-1.584, 2.749, -10.247], [1.556, 2.69, -10.238], [-6.242, 3.562, -9.704], [3.143, 3.572, -9.701], [-0.004, 3.625, -9.704], [-1.553, 6.277, -9.68], [-1.543, 0.969, -9.62], [-3.172, 3.557, -9.62], [1.612, 6.233, -9.62], [-6.22, 3.576, -7.756], [-0.004, 3.6, -7.756], [3.119, 3.583, -7.754], [-1.553, 6.277, -7.744], [-1.549, 0.918, -7.716], [-3.126, 3.578, -7.716], [1.57, 6.263, -7.716], [1.553, 2.689, -7.211], [-3.103, 5.378, -7.181], [0.0, 5.382, -7.181], [-0.001, -0.001, -7.181], [3.123, 5.368, -7.167], [-4.676, 2.681, -7.167], [-1.551, 2.709, -7.167], [-4.664, 2.689, -5.255], [-3.105, 5.38, -5.262], [-1.55, 2.696, -5.255], [0.0, 5.379, -5.262], [0.002, -0.001, -5.262], [1.554, 2.689, -5.276], [3.111, 5.374, -5.255], [-6.215, 3.59, -4.691], [3.104, 3.581, -4.691], [-3.108, 3.586, -4.69], [-1.553, 6.275, -4.69], [-1.551, 0.898, -4.69], [0.005, 3.586, -4.691], [1.554, 6.273, -4.69], [-6.212, 3.586, -2.781], [3.106, 3.586, -2.781], [-3.106, 3.586, -2.781], [-1.553, 6.276, -2.781], [-1.553, 0.897, -2.781], [0.0, 3.586, -2.781], [1.553, 6.276, -2.781], [-4.659, 2.69, -2.193], [-3.106, 5.38, -2.193], [-1.553, 2.69, -2.193], [0.0, 5.38, -2.193], [0.0, 0.0, -2.193], [1.553, 2.69, -2.193], [3.106, 5.38, -2.193], [-4.659, 2.69, -0.294], [-3.106, 5.38, -0.294], [-1.553, 2.69, -0.294], [0.0, 5.38, -0.294], [0.0, 0.0, -0.294], [1.553, 2.69, -0.294], [3.106, 5.38, -0.294], [-6.212, 3.586, 0.294], [3.106, 3.586, 0.294], [-3.106, 3.586, 0.294], [-1.553, 6.276, 0.294], [-1.553, 0.897, 0.294], [0.0, 3.586, 0.294], [1.553, 6.276, 0.294], [-6.212, 3.586, 2.193], [3.106, 3.586, 2.193], [-3.106, 3.586, 2.193], [-1.553, 6.276, 2.193], [-1.553, 0.897, 2.193], [0.0, 3.586, 2.193], [1.553, 6.276, 2.193], [-4.659, 2.69, 2.781], [-3.106, 5.38, 2.781], [-1.553, 2.69, 2.781], [0.0, 5.38, 2.781], [0.0, 0.0, 2.781], [1.553, 2.69, 2.781], [3.106, 5.38, 2.781], [-4.66, 2.69, 4.672], [-3.104, 5.383, 4.673], [-1.551, 2.693, 4.672], [-0.003, 5.378, 4.672], [0.004, -0.003, 4.672], [1.554, 2.69, 4.668], [3.109, 5.378, 4.672], [-6.214, 3.591, 5.283], [3.103, 3.582, 5.284], [-3.109, 3.589, 5.275], [-1.552, 6.276, 5.297], [-1.546, 0.898, 5.274], [0.005, 3.585, 5.286], [1.551, 6.271, 5.271], [1.548, 6.256, 7.147], [-1.531, 0.905, 7.151], [-3.121, 3.601, 7.153], [-6.218, 3.592, 7.165], [3.105, 3.579, 7.167], [0.007, 3.587, 7.17], [-1.551, 6.275, 7.194], [3.127, 5.383, 7.742], [-4.671, 2.67, 7.749], [-1.565, 2.708, 7.754], [-3.117, 5.384, 7.798], [-7.753, 2.698, 7.802], [0.006, 5.366, 7.802], [1.554, 2.687, 7.826], [3.197, 5.422, 9.588], [-4.678, 2.595, 9.597], [-1.634, 2.753, 9.606], [-3.133, 5.395, 9.693], [-7.738, 2.696, 9.693], [0.013, 5.345, 9.694], [1.562, 2.691, 9.718], [-1.548, 6.268, 10.276], [-3.199, 3.587, 10.291], [-1.512, 0.968, 10.294], [1.602, 6.209, 10.308], [3.102, 3.636, 10.382], [-0.027, 3.556, 10.406], [-6.182, 3.575, 10.424], [-0.551, 2.06, 12.126], [2.234, 4.861, 12.165], [-4.58, 3.686, 12.179], [-1.479, 6.197, 12.501], [4.626, 5.323, 14.108], [-2.202, 3.857, 14.111], [0.889, 6.77, 14.14], [1.621, 2.654, 14.144], [-3.783, 5.742, 16.029], [0.077, 4.463, 16.052], [-6.953, 3.082, 16.053], [-3.037, 1.732, 16.117], [-1.494, 6.221, 17.939], [2.407, 4.846, 17.934], [-4.608, 3.547, 17.935], [-0.693, 2.202, 17.936], [1.612, 2.636, 19.874], [-2.263, 3.967, 19.849], [4.731, 5.339, 19.85], [0.851, 6.667, 19.823], [-3.809, 5.776, 21.716], [0.058, 4.457, 21.729], [-6.904, 3.066, 21.729], [-3.06, 1.726, 21.73]]}, "structure_relaxed_in_r2scan": {"lattice_angstrom": [[6.212, 5.38, 0.0], [-7.765, 2.69, 0.0], [-0.737, 3.975, 37.888]], "species": ["Er", "Er", "Er", "Er", "Sb", "Sb", "Sb", "Sb", "Al", "Al", "Al", "Al", "Al", "Al", "Al", "N", "N", "N", "N", "N", "N", "N", "Al", "Al", "Al", "Al", "Al", "Al", "Al", "N", "N", "N", "N", "N", "N", "N", "Al", "Al", "Al", "Al", "Al", "Al", "Al", "N", "N", "N", "N", "N", "N", "N", "Al", "Al", "Al", "Al", "Al", "Al", "Al", "N", "N", "N", "N", "N", "N", "N", "Al", "Al", "Al", "Al", "Al", "Al", "Al", "N", "N", "N", "N", "N", "N", "N", "Al", "Al", "Al", "Al", "Al", "Al", "Al", "N", "N", "N", "N", "N", "N", "N", "Al", "Al", "Al", "Al", "Al", "Al", "Al", "N", "N", "N", "N", "N", "N", "N", "Al", "Al", "Al", "Al", "Al", "Al", "Al", "N", "N", "N", "N", "N", "N", "N", "Al", "Al", "Al", "Al", "Al", "Al", "Al", "N", "N", "N", "N", "N", "N", "N", "Er", "Er", "Er", "Er", "Sb", "Sb", "Sb", "Sb", "Er", "Er", "Er", "Er", "Sb", "Sb", "Sb", "Sb", "Er", "Er", "Er", "Er", "Sb", "Sb", "Sb", "Sb"], "cartesian_positions_angstrom": [[-1.529, 6.277, -14.604], [2.381, 4.954, -14.517], [-4.647, 3.558, -14.504], [-0.803, 2.277, -14.507], [1.558, 2.699, -12.827], [4.7, 5.329, -12.614], [0.719, 6.727, -12.629], [-2.289, 4.104, -12.626], [6.151, 5.381, -10.297], [-3.078, 5.327, -10.296], [0.024, 5.433, -10.298], [-4.696, 2.631, -10.28], [3.175, 5.373, -10.276], [-1.582, 2.755, -10.269], [1.552, 2.691, -10.25], [-6.242, 3.561, -9.706], [3.142, 3.57, -9.701], [-0.005, 3.628, -9.701], [-1.556, 6.277, -9.68], [-1.547, 0.973, -9.623], [-3.174, 3.554, -9.624], [1.612, 6.231, -9.627], [-6.222, 3.573, -7.783], [-0.007, 3.602, -7.78], [3.121, 3.584, -7.781], [-1.554, 6.276, -7.772], [-1.552, 0.92, -7.74], [-3.128, 3.576, -7.74], [1.571, 6.263, -7.743], [1.552, 2.689, -7.204], [-3.104, 5.376, -7.172], [0.0, 5.384, -7.172], [-0.004, -0.001, -7.172], [3.121, 5.368, -7.158], [-4.677, 2.68, -7.159], [-1.552, 2.709, -7.158], [-4.666, 2.688, -5.265], [-3.106, 5.38, -5.273], [-1.551, 2.696, -5.265], [-0.001, 5.38, -5.273], [-0.0, -0.001, -5.273], [1.552, 2.689, -5.287], [3.109, 5.374, -5.265], [-6.215, 3.59, -4.68], [3.104, 3.582, -4.681], [-3.109, 3.587, -4.679], [-1.553, 6.276, -4.679], [-1.552, 0.899, -4.679], [0.005, 3.587, -4.681], [1.554, 6.273, -4.678], [-6.212, 3.586, -2.781], [3.106, 3.586, -2.781], [-3.106, 3.586, -2.781], [-1.553, 6.276, -2.781], [-1.553, 0.897, -2.781], [0.0, 3.586, -2.781], [1.553, 6.276, -2.781], [-4.659, 2.69, -2.193], [-3.106, 5.38, -2.193], [-1.553, 2.69, -2.193], [0.0, 5.38, -2.193], [0.0, 0.0, -2.193], [1.553, 2.69, -2.193], [3.106, 5.38, -2.193], [-4.659, 2.69, -0.294], [-3.106, 5.38, -0.294], [-1.553, 2.69, -0.294], [0.0, 5.38, -0.294], [0.0, 0.0, -0.294], [1.553, 2.69, -0.294], [3.106, 5.38, -0.294], [-6.212, 3.586, 0.294], [3.106, 3.586, 0.294], [-3.106, 3.586, 0.294], [-1.553, 6.276, 0.294], [-1.553, 0.897, 0.294], [0.0, 3.586, 0.294], [1.553, 6.276, 0.294], [-6.212, 3.586, 2.193], [3.106, 3.586, 2.193], [-3.106, 3.586, 2.193], [-1.553, 6.276, 2.193], [-1.553, 0.897, 2.193], [0.0, 3.586, 2.193], [1.553, 6.276, 2.193], [-4.659, 2.69, 2.781], [-3.106, 5.38, 2.781], [-1.553, 2.69, 2.781], [0.0, 5.38, 2.781], [0.0, 0.0, 2.781], [1.553, 2.69, 2.781], [3.106, 5.38, 2.781], [-4.661, 2.689, 4.681], [-3.104, 5.382, 4.682], [-1.552, 2.692, 4.681], [-0.003, 5.378, 4.682], [0.003, -0.003, 4.681], [1.553, 2.69, 4.676], [3.108, 5.378, 4.682], [-6.213, 3.59, 5.275], [3.103, 3.583, 5.275], [-3.109, 3.589, 5.268], [-1.552, 6.276, 5.289], [-1.546, 0.898, 5.267], [0.004, 3.585, 5.276], [1.552, 6.272, 5.265], [1.548, 6.256, 7.159], [-1.531, 0.904, 7.163], [-3.121, 3.6, 7.165], [-6.218, 3.59, 7.174], [3.106, 3.578, 7.176], [0.007, 3.586, 7.177], [-1.552, 6.274, 7.205], [3.128, 5.382, 7.723], [-4.673, 2.671, 7.732], [-1.564, 2.708, 7.736], [-3.116, 5.383, 7.781], [-7.754, 2.697, 7.787], [0.005, 5.364, 7.781], [1.555, 2.686, 7.803], [3.195, 5.421, 9.591], [-4.679, 2.592, 9.603], [-1.634, 2.752, 9.611], [-3.136, 5.389, 9.702], [-7.744, 2.703, 9.708], [0.017, 5.341, 9.7], [1.562, 2.688, 9.726], [-1.547, 6.267, 10.246], [-3.202, 3.582, 10.26], [-1.517, 0.975, 10.265], [1.605, 6.202, 10.265], [3.103, 3.641, 10.34], [-0.028, 3.55, 10.359], [-6.176, 3.571, 10.384], [-0.583, 2.092, 12.135], [2.256, 4.858, 12.162], [-4.598, 3.666, 12.177], [-1.48, 6.217, 12.47], [4.637, 5.322, 14.025], [-2.205, 3.891, 14.022], [0.891, 6.767, 14.042], [1.621, 2.656, 14.067], [-3.791, 5.742, 15.927], [0.082, 4.468, 15.943], [-6.96, 3.09, 15.942], [-3.036, 1.745, 15.979], [-1.498, 6.225, 17.772], [2.41, 4.858, 17.763], [-4.615, 3.538, 17.768], [-0.706, 2.211, 17.766], [1.612, 2.648, 19.645], [-2.27, 3.976, 19.64], [4.738, 5.338, 19.634], [0.852, 6.667, 19.612], [-3.828, 5.781, 21.488], [0.046, 4.454, 21.49], [-6.912, 3.072, 21.481], [-3.069, 1.724, 21.484]]}}], "run_times": ["structure search with the learned potential PET-MAD (158 atoms): 532 s on 16 vCPUs (AMD EPYC).", "r²SCAN relaxation in our DFT code (158 atoms): 199 s on 16 vCPUs (Intel Xeon).", "r²SCAN single point in our DFT code (158 atoms): 734 s on 16 vCPUs (Intel Xeon)."]}